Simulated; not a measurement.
{"formula": "Ni2ZrGa", "space_group": "Fm-3m", "property": "surface energy and work function", "of": {"face": "(1 0 0)", "termination": "half a plane of Ni, with ZrGa at 1.52 Å beneath it as cut"}, "method": {"name": "r²SCAN on a slab", "program": "dft", "known_error": "In our r²SCAN tests, work functions were 0.2 eV too low on average and up to 0.7 (37 faces of 16 crystals), and five elements' mean surface energies within 21% of measurement; compounds' are untested."}, "notes": ["The slab has no spin, so any moment that Ni would take up at the face is left out.", "The surface stress is rough: in our test on one face of a metal, it went from 0.8 to 1.9 N/m with the mesh and the thickness.", "The cut leaves half of one plane on each side, and a face that ends in a whole plane can have very different values.", "The cut breaks 21.8 Ni–Ga (2.63 Å), 21.8 Ni–Ni (3.03 Å), 21.8 Ni–Zr (2.63 Å) and 10.9 Zr–Ga (3.03 Å) bonds per nm², for the two new faces together.", "The slab is bare and stoichiometric. A learned potential (PET-OMat) chose its cut and starting positions, from which r²SCAN relaxed it. A reconstruction may have been missed, and no other thickness was tried.", "The remaining notes are on the crystal's structure and ground state.", "A real form can lie above another if it is made at high pressure or temperature. DFT can also misrank two forms, as r²SCAN puts rutile above anatase, and hcp Co above bcc."], "caution": "The crystal's structure or ground state is in some doubt; see the notes after the results.", "structure": {"cell": {"a": 6.063}, "sites": [["Ni", "8c", 0.25, 0.25, 0.25], ["Zr", "4a", 0, 0, 0], ["Ga", "4b", 0.5, 0.5, 0.5]], "relaxed_in": "r²SCAN", "starting_structure": "a measured one from the Crystallography Open Database", "slab": {"atoms": 40, "thickness_A": 15.2, "surface_cell": {"a": 4.29, "b": 8.57, "gamma": 90.0}}}, "values": {"surface_energy_J_per_m2": 2.11, "work_function_eV": 4.2, "tensile_surface_stress_averaged_over_directions_N_per_m": 3.3, "outer_atoms_move_out_from_slab_middle_A": {"Ni": {"least": -0.47, "greatest": -0.28}}}, "ground_state": {"method": "r²SCAN", "program": "dft", "energy_above_hull_meV_per_atom": 66, "magnetic_order": "none"}, "notes_on_the_results": {"notes": ["Another cut of this face gives 2.12 J/m², as the mean of its two sides.", "The remaining notes are on the crystal's structure and ground state.", "The crystal lies 66 meV per atom above another structure of this formula, one from OQMD in space group P6_3/mmc."]}, "run_times": {"this_property": ["The learned potential PET-OMat, first guess at the structure, which DFT may not use (4 atoms): 8 s on 4 vCPUs (AMD EPYC).", "The learned potential PET-OMat, screening and relaxations of candidate slabs, 3 runs (at most 112 atoms): from 30 s (1 face) to 2.2 min (8 faces) on 16 vCPUs, summing to 3.4 min.", "r²SCAN relaxation in a fixed cell, 6 runs (cell with vacuum): from 20 s (20 atoms, 81 k-points, 5 steps) to 86 s (40 atoms, 45 k-points, 9 steps) on 16 vCPUs (AMD EPYC), summing to 4.9 min.", "r²SCAN single point, 7 runs: from 17 s (20 atoms, 169 k-points, cell with vacuum) to 84 s (32 atoms, 104 k-points, cell with vacuum) on 16 vCPUs (AMD EPYC), summing to 5.0 min.", "r²SCAN single point, 4 runs: from 43 s (4 atoms, 3,211 k-points) to 82 s (4 atoms, 3,627 k-points) on 4 vCPUs (AMD EPYC), summing to 3.8 min.", "Together these used 3.8 vCPU-hours.", "These runs were for 6 cuts of its faces together."]}}